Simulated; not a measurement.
{"formula": "BaSrCu2O4", "space_group": "P4/mmm", "property": "electric field gradients and quadrupole couplings", "method": {"name": "r²SCAN+U (U = 3 eV on Cu)", "program": "dft", "known_error": "In our tests on 74 crystals, none a known magnet or with a U, 83 quadrupole couplings lay typically 10% from the measured ones, but small ones can be far off, and in four salts with nearly degenerate d orbitals Fe's Mössbauer splittings were mostly 1.6 to 3 times too large."}, "notes": ["The gradients are for atoms at rest. Vzz is the tensor's principal value of largest size. A coupling is the size of eQVzz/h, for the isotope's tabulated quadrupole moment Q (Stone, IAEA, INDC(NDS)-0833, 2021).", "The gradients are those of the magnetic state, whose order, uneven filling of the orbitals or slight distortion can give a site a gradient or an asymmetry that the structure's symmetry forbids. Where it makes a site's atoms differ, the largest is given. An NQR line leaves out the hyperfine field of that order, which would split it.", "The remaining notes are on the crystal's structure and ground state.", "In our tests on ten oxides and oxychlorides of divalent Cu, the gap in r²SCAN with a U missed measured ones by 0.4 eV on average, and was from 1.0 too narrow to 0.4 too wide.", "r²SCAN+U can choose the wrong magnetic order, or give one to a crystal that really has none."], "caution": "The crystal's structure or ground state is in some doubt; see the notes after the results.", "structure": {"cell": {"a": 3.953, "c": 7.239}, "sites": [["Ba", "1a", 0, 0, 0], ["Sr", "1b", 0, 0, 0.5], ["Cu", "2h", 0.5, 0.5, 0.2698], ["O", "4i", 0, 0.5, 0.266]], "relaxed_in": "r²SCAN+U (U = 3 eV on Cu)", "starting_structure": "a calculated one from the Materials Project"}, "values": {"sites": {"Ba": {"Vzz_1e21_V_per_m2": -21.5, "asymmetry": 0.0, "isotope": "137Ba", "quadrupole_coupling_size_MHz": 123, "highest_NQR_line_MHz": 61.4}, "Sr": {"Vzz_1e21_V_per_m2": -5.82, "asymmetry": 0.0, "isotope": "87Sr", "quadrupole_coupling_size_MHz": 42.9, "highest_NQR_line_MHz": 7.16}, "Cu": {"Vzz_1e21_V_per_m2": -2.9, "asymmetry": 0.0, "Vzz_axis": "along c", "isotope": "63Cu", "quadrupole_coupling_size_MHz": 15.4, "highest_NQR_line_MHz": 7.71}, "O": {"Vzz_1e21_V_per_m2": 13.2, "asymmetry": 0.51, "isotope": "17O", "quadrupole_coupling_size_MHz": 8.18, "highest_NQR_line_MHz": 2.35}}}, "ground_state": {"method": "r²SCAN+U", "program": "dft", "energy_above_hull_meV_per_atom": 37, "magnetic_order": "antiferromagnetic"}, "notes_on_the_results": {"notes": ["By Löwdin's projections, Cu's d orbitals hold 9.36 electrons, and dxy + dx²−y² − (dxz + dyz)/2 − dz² is −0.48, with z along the axis of Vzz. These counts move charge from anions to cations, so they compare only between sites with like neighbours, and to about 0.03 electron. A positive imbalance makes Vzz more positive, but uneven p orbitals, which aren't counted, often outweigh it.", "The remaining notes are on the crystal's structure and ground state.", "The electrons with a U may settle in several states, and this is the lowest that a search found in this cell."]}, "run_times": {"this_property": ["r²SCAN+U single point with electric field gradients (16 atoms, 245 k-points, spin-polarised): 13 s on 16 vCPUs (AMD EPYC).", "r²SCAN+U single point (16 atoms, 245 k-points, spin-polarised): 16 s on 16 vCPUs (AMD EPYC).", "Together these used 7.7 vCPU-minutes."]}}